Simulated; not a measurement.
{"step": "Al(C2H5)Cl* → AlCl* + C2H5*", "face": "RhAl(110)", "about": "Part of a network of reactions for the thermal atomic layer deposition of RhAl on itself. The slab was cut from the crystal at rev-vdW-DF2's lattice (a = 2.990 Å), and is 6.4 Å thick, with its lowest 50% of atoms held and Al and Rh outermost. In rev-vdW-DF2 it had the lowest surface energy of 8 endings of 5 low-index faces that aren't polar, each in its smallest cell, at chemical potentials midway between those of the film's equilibria with its two neighbouring solids. In rev-vdW-DF2's tests of this slab with Cl, CO and an adatom, a finer k-mesh than the energies' moved an energy of adsorption by up to 0.04 eV (2.3%), a wider cell (where the site was the same) by 0.009 eV (0.5%), and more held layers by 0.06 eV (3.7%), where the percentages are of those energies' mean size.", "method": "Plane-wave PAW DFT in our DFT code. rev-vdW-DF2 made the structures and vibrations, from starts that learned potentials proposed, and r²SCAN+rVV10, optB88-vdW and RPBE are single points on those structures. optB88-vdW is close kin to rev-vdW-DF2, so their agreement shows little, and RPBE has no dispersion, so it binds large fragments too weakly. A star marks what is adsorbed. Each fragment is alone in its cell on a clean face, where a film that grows is crowded and rough. Energies are electronic, with no zero-point energy unless they say so. The slab is Al32Rh32, with its lowest 32 atoms held, in a cell of 1.01 nm² by 25 Å, with a dipole correction. Its k-mesh is 2×2 shifted for structures and 3×3 for energies, which are extrapolated from a Gaussian smearing of 0.2 eV. Each energy had a search for lower electronic states. rev-vdW-DF2's also tested for a magnet, and the other methods have spin only where it found one. Wavenumbers are with the slab held still, so by the reduced mass the stretch of a bond to one of its atoms is too low, by up to about half where that atom is much the lighter. Reactants and products are each at their lowest found, and apart, from runs that aren't among those timed here. Atoms count as bonded within 1.22 times the sum of their covalent radii plus 0.1 Å, and hollows of different stacking aren't told apart.", "search": "The learned potential PET-MAD began 18 scans and 40 guesses with the bonds half made, and refined the lowest, which it also tried at 24 other places. Another learned potential climbed from 32 copies of the lowest tops. DFT tried 2 of the lowest paths, and a lower one may exist. Moves between sites and conformers are taken to be faster than the step. One calculator jumped between all these structures, which is the likely cause of any warning on its trajectory's energy.", "known_errors": ["Against 15 barriers of small molecules on Ru, Rh, Ir and NiAl, derived from measurements (three are those of functionals that match molecular beams, one of them RPBE), the mean absolute error was 0.41 eV (46% of the mean size) in rev-vdW-DF2, 0.50 (55%) in r²SCAN+rVV10, 0.35 (39%) in optB88-vdW and 0.16 (18%) in RPBE. On average rev-vdW-DF2 put the 7 from the gas 0.56 eV (77%) too low, the 5 splittings on the surface 0.29 eV (31%) too low and the 3 recombinations 0.28 eV (22%) too high. In rev-vdW-DF2, 29 differences between them of over 0.2 eV (0.87 on average) were 58% off, and 86% had the right sign. So rev-vdW-DF2 missed our pass mark (0.2 eV and 25%, with differences under 50% off and 85% right in sign). RPBE met it. Trends between faces are barely tested. No measured case had a halogen, a precursor or a large ligand, or was on Mo or a silicide.", "In all 26 whole reactions that were checked against tabulated enthalpies (of metal halides, carbonyls and RuO₄), all four methods put the way from the gaseous precursor to the film too far uphill, by a mean 1.6 to 1.9 eV a molecule (47% to 57% of the mean size). Their spread doesn't show this error, and how it's shared among the steps is unknown.", "A random 162 steps were searched again on PET-MAD alone, about three times as hard and from another seed. In rev-vdW-DF2 its top was over 0.1 eV lower (about 14% of a typical barrier) in 24, and that much higher in 11. Only 10 of the lower ones were converged saddles that lead to the products, and those were at most 0.5 eV lower.", "As a test of the program alone, VASP made r²SCAN+rVV10 single points on the same structures for 1099 steps of smaller fragments without spin. Its barriers differed from our DFT code's by a mean 0.004 eV (0.6% of their mean size), and by at most 0.03."], "outcome": "The top is a saddle that was converged on DFT's forces, with a negative curvature along its mode. DFT relaxations from its two sides gave the structures before and after it. Those could stop at 0.05 eV/Å, so either may be a shelf and no true minimum.", "top_above_the_reactants_eV": {"rev-vdW-DF2": 0.53, "r²SCAN+rVV10": 0.44, "optB88-vdW": 0.57, "RPBE": 0.7, "range": "0.26 eV, 46% of their mean size (0.13 eV without RPBE)"}, "reaction_energy_eV": {"rev-vdW-DF2": 0.09, "r²SCAN+rVV10": 0.07, "optB88-vdW": 0.15, "RPBE": 0.12, "range": "0.08 eV, 74% of their mean size (0.08 eV without RPBE)", "signs": "agree"}, "rates": {"about": "By transition-state theory, at kT/h over the highest in free energy of the top and the two sides, with no tunnelling, diffusion or count of equivalent paths. Where two fragments meet, a constant is per site, and is to be multiplied by both coverages. The adsorbate's atoms vibrate harmonically on a rigid slab, with imaginary modes and those under 50 cm⁻¹ raised to that, which understates the entropy of what is loosely bound.", "°C": [200, 300, 400], "forward": {"rev-vdW-DF2_zero_point_change_to_the_top_eV": -0.05, "rev-vdW-DF2_prefactor_over_the_top_at_300_°C_per_s": "1.6e+12", "log10_rate_constant_per_s": {"rev-vdW-DF2": [7.1, 8.0, 8.6], "r²SCAN+rVV10": [8.0, 8.7, 9.2], "optB88-vdW": [6.7, 7.6, 8.3], "RPBE": [5.3, 6.5, 7.4], "range": [2.7, 2.2, 1.8], "range_without_RPBE": [1.3, 1.1, 0.9]}}, "backward": {"rev-vdW-DF2_zero_point_change_to_the_top_eV": -0.05, "rev-vdW-DF2_prefactor_over_the_top_at_300_°C_per_s": "1.1e+12", "log10_rate_constant_per_s": {"rev-vdW-DF2": [7.8, 8.6, 9.1], "r²SCAN+rVV10": [8.5, 9.1, 9.6], "optB88-vdW": [8.0, 8.8, 9.3], "RPBE": [6.4, 7.4, 8.1], "range": [2.1, 1.7, 1.5], "range_without_RPBE": [0.7, 0.5, 0.5]}}}, "in_rev-vdW-DF2": {"apart": {"Al(C2H5)Cl*": "Al to 2 Al and 2 Rh; Cl to 1 Al", "AlCl*": "Al to 2 Al and 2 Rh", "C2H5*": "C to 1 Rh"}, "along_the_path": {"before": {"eV_against_the_top_on_the_structures_mesh": -0.51, "parting_Al1–C2_Å": 1.97, "bonded": "Al to 2 Al and 2 Rh; Cl to 1 Al"}, "top": {"eV_against_the_top_on_the_structures_mesh": 0.0, "parting_Al1–C2_Å": 2.59, "bonded": "Al to 2 Al and 2 Rh; C to 1 Al"}, "after": {"eV_against_the_top_on_the_structures_mesh": -0.23, "parting_Al1–C2_Å": 3.38, "bonded": "Al to 2 Al and 2 Rh; C to 1 Al and 1 Rh"}}, "at_the_top": {"bonds_to_the_slab_Å": {"Al1–Rh(s)": [2.46, 2.47], "Al1–Al(s)": [2.64, 3.0], "C2–Al(s)": [2.13]}, "own_bonds_Å": {"C2–H3": 1.11, "C2–H4": 1.12, "C2–C5": 1.53, "C5–H6": 1.1, "C5–H7": 1.1, "C5–H8": 1.11, "Al1–Cl9": 2.12}, "bader_charge_e": 0.31, "bader_charges_e": {"Al1": 1.82, "C2": -0.69, "H3": -0.02, "H4": -0.01, "C5": 0.02, "H6": -0.01, "H7": 0.01, "H8": -0.02, "Cl9": -0.8}, "work_function_eV": {"clean": 5.05, "with_it": 5.12}, "d_band_centre_of_the_bonded_atoms_when_clean_eV": -1.61, "largest_move_of_a_slab_atom_Å": 0.15, "wavenumbers_cm-1": "152i 50 63 81 87 156 178 197 200 230 359 493 545 836 923 981 1143 1168 1352 1357 1399 1430 2668 2836 2857 2941 2977", "structure_Å": "Al1 0.00 0.00 1.82; C2 2.22 -1.29 2.15; H3 2.05 -0.43 2.83; H4 3.32 -1.19 2.00; C5 1.93 -2.61 2.88; H6 0.85 -2.77 3.04; H7 2.42 -2.66 3.87; H8 2.29 -3.47 2.28; Cl9 -0.46 0.21 3.88; Al(s) -1.94 1.33 -0.03; Al(s) 1.61 -1.20 0.11; Rh(s) -1.03 -1.11 -0.13; Rh(s) 0.66 1.30 -0.15"}}, "run_times": ["a search for a fragment's poses with the learned potential PET-MAD (73 atoms): 449 s on 16 vCPUs (Intel Xeon).", "a search for a step's saddles with the learned potential PET-MAD (73 atoms): 827 s on 16 vCPUs (AMD EPYC).", "rev-vdW-DF2 search for a saddle and its ends in our DFT code, with the learned potential PET-MAD choosing the steps (73 atoms): 1,370 s on 16 vCPUs (Intel Xeon).", "rev-vdW-DF2 relaxation of a slab in our DFT code (64 atoms): 21 s on 16 vCPUs (AMD EPYC).", "rev-vdW-DF2 single point on a slab in our DFT code, with a search for lower electronic states, 3 runs (64 to 73 atoms): 12 to 153 s each on 16 vCPUs (AMD EPYC).", "r²SCAN+rVV10 single point on a slab in our DFT code, with a search for lower electronic states, 2 runs (64 to 73 atoms): 72 to 96 s each on 16 vCPUs (AMD EPYC).", "optB88-vdW single point on a slab in our DFT code, with a search for lower electronic states, 2 runs (64 to 73 atoms): 21 to 32 s each on 16 vCPUs (AMD EPYC).", "RPBE single point on a slab in our DFT code, with a search for lower electronic states, 2 runs (64 to 73 atoms): 18 to 57 s each on 16 vCPUs (AMD EPYC).", "searches for saddles and their ends with a learned potential, and not DFT (73 atoms): 27 s on one shared H100.", "rev-vdW-DF2 force constants of an adsorbate by finite differences in our DFT code, 2 runs (73 atoms): 238 to 392 s each on 16 vCPUs (AMD EPYC, Intel Xeon)."]}